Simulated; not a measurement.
{"formula": "HgCdTe2", "space_group": "Pmn2_1", "property": "Seebeck coefficient against doping and temperature", "of": {"carriers": "holes"}, "method": {"name": "Boltzmann equation at a constant relaxation time, on r²SCAN's bands with spin–orbit coupling and without rVV10", "program": "The DFT code and BoltzTraP2 26.3.1", "known_error": "In our tests on six undoped semimetals at 300 K, it had the wrong sign in four, and missed the measured coefficients by 9 to 177 μV/K. In later tests with the DFT code on ScAs and WSi₂, whose bands overlap by over 1 eV, it had the right signs, and missed their small coefficients by up to 7 μV/K. In our tests on 18 doped crystals with gaps under 1 eV in r²SCAN, it missed 76 measured coefficients by 24 μV/K in the median, and nine in ten by under 100."}, "notes": ["BoltzTraP2 interpolated the bands from 91 k-points that symmetry leaves distinct, and misses further points near the edges by about 7 meV.", "The undoped values hang on the gap, and the coefficient above all on the assumption that electrons and holes have the same relaxation time. At 300 K they hold only for a perfect crystal, since a real one's defects can outnumber so few carriers.", "Each mass is that of one parabolic band with as many holes and the same conductivity or Seebeck coefficient. Those are of the holes alone, and count the undoped crystal's own among them.", "The values without an axis are for grains of all orientations side by side.", "While one sign of carrier conducts, the coefficient depends on how the relaxation time changes with energy, and not on its length. The second set of values has scattering in proportion to the density of states, which in doped crystals missed measurements by more, nearly always falling short, and sometimes had the wrong sign.", "The highest power factor is sought among the dopings of 10¹⁷ to 10²¹ per cm³ that give the coefficient the carriers' own sign, and leave the Fermi level within 0.5 eV of the gap.", "Doping only moves the Fermi level in the static crystal's bands, which is crude at 10²¹ per cm³. Phonon drag and polarons are left out, and whether the crystal can be so doped or so heated isn't calculated.", "The remaining notes are on the crystal's structure and ground state.", "The ground state's two gaps alone don't show whether spin–orbit coupling has inverted the bands.", "With spin–orbit coupling a gap in r²SCAN+rVV10 is usually too narrow, unless the bands are inverted, so it needn't be nearer the real one than the gap without."], "caution": "Some of these results are doubtful; see the notes after them.", "values": {"net_doping_per_cm3": [1e+18, 1e+19, 1e+20, 1e+21], "seebeck_coefficient_microvolt_per_K": {"300 K": [278, 227, 102, 26], "600 K": [-85, 232, 171, 52], "900 K": [-89, 60, 211, 77]}, "seebeck_coefficient_with_scattering_by_density_of_states_microvolt_per_K": {"300 K": [-281, 23, 58, 7], "600 K": [-104, -197, 8, 18], "900 K": [-67, -114, -132, 27]}, "seebeck_coefficient_by_axis_microvolt_per_K": {"a": {"300 K": [284, 210, 94, 28], "600 K": [-76, 228, 164, 54], "900 K": [-85, 64, 207, 81]}, "b": {"300 K": [283, 223, 98, 22], "600 K": [-80, 231, 166, 46], "900 K": [-86, 62, 205, 69]}, "c": {"300 K": [260, 265, 116, 27], "600 K": [-99, 237, 184, 54], "900 K": [-97, 52, 222, 79]}}, "conductivity_over_relaxation_time_1e18_per_ohm_m_s": {"300 K": [0.066, 0.49, 4.0, 33], "600 K": [0.44, 0.51, 3.9, 32], "900 K": [1.2, 0.95, 3.8, 31]}, "conductivity_over_relaxation_time_by_axis_1e18_per_ohm_m_s": {"a": {"300 K": [0.086, 0.63, 4.4, 35], "600 K": [0.48, 0.58, 4.2, 34], "900 K": [1.3, 1.0, 4.1, 33]}, "b": {"300 K": [0.068, 0.51, 3.9, 30], "600 K": [0.42, 0.51, 3.8, 29], "900 K": [1.1, 0.91, 3.6, 28]}, "c": {"300 K": [0.044, 0.33, 3.5, 34], "600 K": [0.42, 0.44, 3.6, 34], "900 K": [1.2, 0.91, 3.6, 33]}}, "undoped_seebeck_coefficient_microvolt_per_K": {"300 K": -178, "600 K": -118, "900 K": -99}, "undoped_seebeck_coefficient_with_scattering_by_density_of_states_microvolt_per_K": {"300 K": -164, "600 K": -81, "900 K": -61}, "undoped_seebeck_coefficient_by_axis_microvolt_per_K": {"a": {"300 K": -167, "600 K": -112, "900 K": -95}, "b": {"300 K": -175, "600 K": -114, "900 K": -97}, "c": {"300 K": -194, "600 K": -127, "900 K": -106}}, "undoped_conductivity_over_relaxation_time_1e18_per_ohm_m_s": {"300 K": 0.087, "600 K": 0.56, "900 K": 1.3}, "undoped_conductivity_over_relaxation_time_by_axis_1e18_per_ohm_m_s": {"a": {"300 K": 0.096, "600 K": 0.6, "900 K": 1.4}, "b": {"300 K": 0.083, "600 K": 0.53, "900 K": 1.2}, "c": {"300 K": 0.082, "600 K": 0.54, "900 K": 1.3}}, "undoped_carriers_of_each_sign_per_cm3": {"300 K": 9.7e+16, "600 K": 1e+18, "900 K": 3.3e+18}, "fermi_level_below_the_valence_band_top_eV": {"300 K": [-0.05, 0.02, 0.12, 0.43], "600 K": [-0.15, -0.05, 0.09, 0.42], "900 K": [-0.22, -0.14, 0.05, 0.4]}, "conductivity_mass_in_electron_masses": {"300 K": [0.51, 0.58, 0.71, 0.85], "600 K": [0.67, 0.68, 0.73, 0.87], "900 K": [0.73, 0.73, 0.76, 0.9]}, "seebeck_mass_in_electron_masses": {"300 K": [0.49, 0.57, 0.79, 0.86], "600 K": [0.71, 0.73, 0.81, 0.87], "900 K": [0.79, 0.79, 0.82, 0.88]}, "highest_power_factor_over_relaxation_time_1e10_W_per_m_K2_s": {"300 K": 4.1, "600 K": 12, "900 K": 22}, "doping_at_that_power_factor_per_cm3": {"300 K": 9e+19, "600 K": 2e+20, "900 K": 4e+20}, "seebeck_coefficient_at_that_power_factor_microvolt_per_K": {"300 K": 106, "600 K": 125, "900 K": 132}, "gap_of_these_bands_eV": 0.11}, "structure": {"cell": {"a": 4.604, "b": 7.965, "c": 7.568}, "sites": [["Hg", "2a", 0, 0.0829, 0], ["Cd", "2a", 0, 0.4177, 0.4997], ["Te", "2a", 0, 0.0841, 0.3739], ["Te", "2a", 0, 0.4173, 0.8729]], "relaxed_in": "r²SCAN+rVV10", "starting_structure": "a calculated one from the Alexandria database"}, "ground_state": {"method": "r²SCAN+rVV10", "program": "dft", "energy_above_hull_meV_per_atom": 9, "magnetic_order": "none"}, "notes_on_the_results": {"notes": ["The undoped crystal's own electrons and holes change the coefficient by 10 μV/K or more up to 10¹⁸ per cm³ at 300 K, up to 10¹⁹ at 600 K and up to 10²⁰ at 900 K, and the second set's often at heavier doping and lower temperature too. Those values, of which some even have their sign reversed, hang on the gap, and on giving electrons and holes the same relaxation time. r²SCAN usually makes a gap too narrow. HSE06 gives these bands a gap of 0.45 eV.", "The bands have a gap of 0.11 eV, against a gap of 0.34 eV without spin–orbit coupling. A narrow gap or an overlap can change much with the method, and these results with it.", "Within 0.3 eV of their top, the valence bands have maxima at Γ (one valley) and at Γ (one valley, 0.08 eV lower).", "The remaining notes are on the crystal's structure and ground state.", "In r²SCAN+rVV10, a gap as narrow as this crystal's is often half the real one, or less."]}, "run_times": {"this_property": ["r²SCAN single point, 2 runs (8 atoms): 10 s (45 k-points) and 20 s (144 k-points) on 4 vCPUs.", "r²SCAN single point with band energies (8 atoms, 90 k-points, bands at 111 k-points): 14 s on 16 vCPUs (AMD EPYC).", "r²SCAN single point with band energies, 2 runs (8 atoms, 90 k-points, bands at 4 k-points): 15 to 18 s each on 4 vCPUs (AMD EPYC).", "r²SCAN+SOC single point with band energies, 4 runs (8 atoms, 72 k-points): from 21 s (bands at 9 k-points) to 51 s (bands at 52 k-points) on 16 vCPUs (AMD EPYC), summing to 2.2 min.", "BoltzTraP2, band interpolation and Boltzmann transport (8 atoms, 14 bands, 91 irreducible k-points): 8 s on 4 vCPUs (AMD EPYC).", "BoltzTraP2, band interpolation and search for valleys (8 atoms, 14 bands, 91 irreducible k-points): 6 s on 4 vCPUs (AMD EPYC).", "Together these used 44 vCPU-minutes."]}}